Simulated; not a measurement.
{"formula": "KBeTiS3", "space_group": "Cmcm", "property": "plasma frequency and Fermi velocity", "method": {"name": "r²SCAN", "program": "The DFT code and BoltzTraP2 26.3.1", "known_error": "In our tests on 28 metals, its plasma frequencies missed the measured ones by 13% in the median and were mostly too high, most of all in the magnets Fe and FeSn, at 1.7 and 2.6 times the measured."}, "notes": ["BoltzTraP2 interpolated the bands from 708 irreducible k-points. The sums over the Fermi surface are at 300 K, without spin–orbit coupling. The plasma frequency is Drude's, unscreened. All electrons are taken to have one mean free path λ, which isn't calculated. Correlations that make electrons heavier are left out.", "These are the figures of the magnetic order that is given, and can change much with that order.", "The remaining notes are on the crystal's structure and ground state.", "r²SCAN can give a metal moments that are too large, or that the real one lacks, and can choose the wrong order."], "caution": "Some of these results are doubtful; see the notes after them.", "structure": {"cell": {"a": 3.583, "b": 14.049, "c": 9.643}, "sites": [["K", "4c", 0, 0.2588, 0.25], ["Be", "4c", 0, 0.5349, 0.25], ["Ti", "4a", 0, 0, 0], ["S", "4c", 0, 0.9456, 0.25], ["S", "8f", 0, 0.3856, 0.5666]], "relaxed_in": "r²SCAN", "starting_structure": "a calculated one from the Open Quantum Materials Database"}, "values": {"plasma_frequency_eV": 0.31, "rms_fermi_velocity_1e5_m_per_s": 1.0, "resistivity_times_mean_free_path_1e-16_ohm_m2": 600, "lowest_plasma_frequency_eV": 0.08, "highest_plasma_frequency_eV": 0.47, "resistivity_times_mean_free_path_along_best_axis_1e-16_ohm_m2": 283, "resistivity_times_mean_free_path_along_worst_axis_1e-16_ohm_m2": null, "spin_polarisation_of_current_percent": 100}, "ground_state": {"method": "r²SCAN", "program": "dft", "energy_above_hull_meV_per_atom": 32, "magnetic_order": "ferromagnetic", "kind_of_order_is_decided_in_this_method": false}, "notes_on_the_results": {"notes": ["The plasma frequency is 0.47 eV along a, 0.25 along c and 0.08 along b, with a root mean square of 0.31.", "The resistivity times λ is 283 × 10⁻¹⁶ Ω m² along a, 798 along c and 4700 along b, with a harmonic mean of 600. A product of over 999 isn't given as a value, since it is only rough, and the k-mesh's noise can make it far too low.", "The mean plasma frequency is 0.31 eV for the majority spin and 0.00 eV for the minority spin, which add in squares. In these sums the two spins have 0.08 and 0.00 states per eV and atom. With one relaxation time, the current's spin polarisation is 100%, in favour of the majority spin.", "A plasma frequency under 0.2 eV may be mostly the k-mesh's noise.", "In this method it has few carriers, whose number rests on a slight overlap of the bands, so these figures are only rough.", "The remaining notes are on the crystal's structure and ground state.", "The magnetic order is undecided, since an order that lay near or below parallel spins in rougher runs has no final run on this structure.", "A distortion to a lower symmetry strains the crystal by up to 0.3% and shifts atoms by up to 0.03 Å, which is averaged out in the structure that is given.", "The ground state's bands, in r²SCAN, touch or overlap only slightly, and that functional can close a real gap."]}, "run_times": {"this_property": ["r²SCAN single point with band energies, 5 runs (12 atoms, 384 k-points, spin-polarised): from 35 s (bands at 106 k-points) to 69 s (bands at 276 k-points) on 16 vCPUs (Intel Xeon), summing to 4.4 min.", "BoltzTraP2, band interpolation and Boltzmann transport, 3 runs (12 atoms, 5 bands): from 3 s (106 irreducible k-points) to 5 s (708 irreducible k-points) on 4 vCPUs (AMD EPYC), summing to 11 s.", "Together these used 72 vCPU-minutes."]}}